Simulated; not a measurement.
{"formula": "Pb2GeS4", "space_group": "P2_1/c", "property": "relaxed structure and formation energy", "method": {"name": "r²SCAN+rVV10", "program": "dft", "known_error": "On compounds with a large volume per atom in our tests, it missed measured formation enthalpies by 0.06 eV per atom and volumes by 1.7% on average. Its competing phases and elements may have used one too. Put on one zero, their energies agreed within 0.13 meV per atom in nine of ten, but about one magnetic run in fifty ended in another state."}, "notes": ["The values with spin–orbit coupling rest on a further run, with no atom moved. All the others leave it out. In our tests on four compounds of Pb, formation energies lay 0.12 eV per atom below measured enthalpies on average without the coupling, and 0.03 below with it.", "The hull is built from a list of measured and predicted phases of these elements, in the same method. Most of those were relaxed by a learned potential and then loosely by DFT, which in a few left the potential's cell as it was.", "Without spin–orbit coupling, which lowers free atoms of Tl, Pb, Bi and Po, the cohesive energy is too high.", "A label such as Pb1 counts that element's sites, in the structure's order.", "The formation energy is relative to fcc Pb, diamond Ge and orthorhombic S₈.", "The gap in r²SCAN+rVV10 is typically 20 to 30% too narrow, by our tests.", "With spin–orbit coupling a gap in r²SCAN+rVV10 is usually too narrow, so it needn't be nearer the real one than the gap without."], "caution": "Some of these results are doubtful; see the notes after them.", "values": {"formation_energy_eV_per_atom": -0.586, "energy_above_hull_meV_per_atom": 0, "cohesive_energy_eV_per_atom": 3.81, "band_gap_eV": 2.18, "gap_is_direct": false, "least_direct_gap_eV": 2.32, "density_g_per_cm3": 5.72, "volume_Å3_per_atom": 25.51, "magnetic_order": "none", "formation_energy_with_spin_orbit_eV_per_atom": -0.516, "band_gap_with_spin_orbit_eV": 1.92, "least_direct_gap_with_spin_orbit_eV": 2.05, "dimensions_of_bonding": 3, "is_polar": false, "nearest_neighbours_Å": {"Ge–S": 2.2, "Pb–S": 2.82}, "neighbours": {"Pb1": "7 S at 2.85 to 3.37 Å [distorted PbS₇ pentagonal bipyramid]", "Pb2": "6 S at 2.82 to 3.35 Å [1 more S at 3.65 Å]", "Ge": "4 S (1 at 2.20, 2 at 2.21 and 1 at 2.23 Å) [GeS₄ tetrahedron, angles 103 to 117°]", "S1": "1 Ge at 2.20 Å and 3 Pb (1 at 2.85, 1 at 3.18 and 1 at 3.37 Å)", "S2": "1 Ge at 2.21 Å and 3 Pb (1 at 2.84, 1 at 2.94 and 1 at 2.99 Å)", "S3": "1 Ge at 2.23 Å and 3 Pb (1 at 2.84, 1 at 2.86 and 1 at 3.34 Å)", "S4": "1 Ge at 2.21 Å and 4 Pb at 2.82 to 3.35 Å"}, "shortest_distances_of_other_pairs_Å": {"Pb–Ge": 3.7}, "lowest_mixture_of_other_formulas": [{"formula": "PbGeS3", "space_group": "P2_1/c", "share_of_atoms": 0.714, "formation_energy_eV_per_atom": -0.545, "structure_is_from": "the Materials Project"}, {"formula": "PbS", "space_group": "Fm-3m", "share_of_atoms": 0.286, "formation_energy_eV_per_atom": -0.671, "structure_is_from": "the Materials Project"}], "energy_above_that_mixture_meV_per_atom": -6}, "measured": ["Measured at an unlisted temperature: a = 7.974 Å, b = 8.925 Å, c = 10.876 Å and β = 114.17° (Susa and Steinfink, Journal of Solid State Chemistry 3, 75, 1971; COD 1528104). The relaxed volume is 1.1% larger. In the measured cell, the relaxed fractional coordinates put every atom within 0.07 Å of its measured place.", "Measured: band gap 2.29 eV (α, monoclinic).", "Measured: volume 25.22 Å³/atom (diffraction)."], "structure": {"cell": {"a": 7.966, "b": 9.04, "c": 10.878, "beta": 114.25}, "sites": [["Pb", "4e", 0.0387, 0.1768, 0.3406], ["Pb", "4e", 0.407, 0.0611, 0.1523], ["Ge", "4e", 0.286, 0.6892, 0.9941], ["S", "4e", 0.0811, 0.632, 0.4422], ["S", "4e", 0.2301, 0.5891, 0.7961], ["S", "4e", 0.2481, 0.5157, 0.1258], ["S", "4e", 0.4433, 0.2022, 0.8993]], "relaxed_in": "r²SCAN+rVV10", "before_relaxation": {"source": "a measured one from the Crystallography Open Database", "space_group": "P2_1/c", "cell": {"a": 7.974, "b": 8.925, "c": 10.876, "beta": 114.17}, "sites": [["Pb", "4e", 0.0356, 0.1839, 0.3407], ["Pb", "4e", 0.4124, 0.0674, 0.1551], ["Ge", "4e", 0.2863, 0.6908, 0.9937], ["S", "4e", 0.0807, 0.6309, 0.439], ["S", "4e", 0.2356, 0.59, 0.7973], ["S", "4e", 0.2465, 0.5171, 0.1256], ["S", "4e", 0.4437, 0.2002, 0.898]]}}, "notes_on_the_results": {"notes": ["DFT reaches this structure both by itself and after a learned potential has taken the relaxation's first steps. No distortion of lower symmetry was looked for, except any that an order of spins or orbitals brings, so the crystal may be unstable against one.", "Through its 7 S, Pb1 shares edges with 3 Pb and 3 Ge, and corners with 9 Pb and 1 Ge. Through its 6 S, Pb2 shares edges with 3 Pb and 2 Ge, and corners with 9 Pb (Pb–S–Pb 82 to 162°) and 2 Ge. Through its 4 S, Ge shares edges with 5 Pb, and corners with 3 Pb.", "Another structure of this formula, one from the Materials Project in space group I-42d, lies 7 meV per atom above the crystal.", "No moments survive from a start with parallel spins.", "The band gap is indirect, from the zone-boundary point k = (0.5, 0, 0) to a point near k = (0.14, 0.02, −0.13). The least direct gap lies at a point near k = (0.14, 0.02, −0.13). Here k is in the reciprocal axes of the conventional cell.", "Its band edges weren't searched for again with spin–orbit coupling, so its gap with that may be too wide."]}, "run_times": {"relaxation_and_ground_state": ["The learned potential PET-MAD, first guess at the structure, which DFT may not use (28 atoms): 9 s on 4 vCPUs (AMD EPYC).", "r²SCAN+rVV10 single point, 2 runs (28 atoms, 16 k-points, spin-polarised): 15 to 16 s each on 16 vCPUs (AMD EPYC).", "r²SCAN+rVV10 single point (28 atoms, 12 k-points): 18 s on 4 vCPUs (AMD EPYC).", "r²SCAN+rVV10 relaxation, 4 runs (28 atoms): from 18 s (12 k-points, 6 steps) to 28 s (16 k-points, 8 steps) on 16 vCPUs (AMD EPYC), summing to 84 s.", "r²SCAN+rVV10 single point with band energies, 4 runs (28 atoms, 16 k-points): from 15 s (bands at 19 k-points) to 24 s (bands at 63 k-points) on 16 vCPUs (AMD EPYC), summing to 76 s.", "r²SCAN+rVV10+SOC single point with band energies (28 atoms, 12 k-points, bands at 14 k-points): 39 s on 16 vCPUs (AMD EPYC).", "Together these used 63 vCPU-minutes."]}}